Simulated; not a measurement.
{"material": "amorphous Ga₁O₁.₂₉N₀.₁₄ on monolayer MoTe₂", "family": "amorphous insulators on monolayer channels", "design": {"channel": "MoTe2", "host": "Ga", "guest": null, "share": 0.5, "nitrogen": 0.1}, "what": "one periodic stack of amorphous Ga₁O₁.₂₉N₀.₁₄ and monolayer MoTe₂, with two interfaces", "formula": "Ga70Mo12H8N10O94Te24", "method": "A stack is periodic, with one perfect trigonal prismatic sheet of 12 formula units between the two faces of a film of the insulator. The film was melted and quenched alone by the learned potential PET-MAD, with every mass set to 25 u, and four hydrogens on each face, which extra anions balance (two H₂O in an oxide). Restraints kept it within 21 Å, the anions apart, and each hydrogen on an anion near its face. That potential, with D3's dispersion, laid the sheet on the film and set the stack's height. Then r²SCAN+rVV10 relaxed its atoms for up to about eight steps at Γ, and r²SCAN at one other k-point lined up the sheet and the film's middle by the potentials at their atoms. The insulator's edges are medians over 6 cells of the glass alone, which PET-MAD quenched and r²SCAN relaxed. They are from PBE0 with 1/ε∞ of exact exchange, in one snapshot of PET-MAD's zero-point and 300 K vibrations. The sheet is cut from the 2H crystal, as r²SCAN+rVV10 relaxes that. Its edges are the free sheet's in HSE06, each moved as spin–orbit coupling moves r²SCAN's. The code is our DFT code, but for the crystal, the spin–orbit shifts and the glass's ε∞, which are VASP's.", "check_against_measurements": {"summary": "This method failed its check, against 20 barriers for holes by photoemission on MoS₂ and WS₂ of one or more layers. A change of insulator was 1.31 eV off (root mean square), where 0.5 was allowed and predicting no change gives 1.28. The values were 1.0 eV off, and the worst, one each of TiO₂ and ZnO, 2.5 eV. Three changes of channel on silica were 0.95 eV off, against 0.57. Six conduction edges by internal photoemission were from 0.4 eV too low to 1.4 eV too high. These figures are from before hydrogen was tethered to the anions in the melt. The channel's gap, which the barrier for electrons subtracts, is unchecked, as are the density, the permittivity and the bonds.", "properties": {}}, "caveats": ["The barriers rest on the dipoles of the film's faces, which the potential and the assumed amount of hydrogen set, and the standard errors leave that out. The potential feels no long-range field, and nothing keeps a film unpolarised. So a stack's barriers are for the film's middle, between faces whose own can differ by 2 eV. An insulator that is grown on a sheet may meet it quite differently, and its screening of the sheet's gap isn't included.", "A stack has a gap if r²SCAN gives it over 0.3 eV at its one k-point. The others are averaged in, and the mean is unsound if they are the majority.", "By our own rule, a cell is partly crystallised if its cations' strongest Bragg peak is over half a perfect crystal's. Glassy ones have 0.15 to 0.4 of it, and some lie between.", "The hybrid's gaps of these glasses can miss those of real films by about 2 eV either way. Silica's is 9.9 eV against a measured 8.9 (Afanas'ev and Stesmans, 2000).", "The quick quench leaves defects in some films, such as molecules of water, or silicon with under four anions."], "this_stack": {"electron_barrier_ev": -1.202, "hole_barrier_ev": 4.122, "r2scan_gap_at_one_k_point_ev": 0.163}, "mean_of_all_stacks": {"electron_barrier_ev": -0.488, "hole_barrier_ev": 3.404, "percent_with_a_gap": 93.75}, "partly_crystallised": false, "strongest_bragg_peak_of_the_cations": 0.188, "closest_pair_across_without_hydrogen": {"atoms": "Te–O", "angstrom": 2.97}, "hydrogens_on_no_anion": 0, "oxygens_with_two_or_more_hydrogens": 0, "quench_ps": 15.0, "structure_from_learned_potential": {"lattice_angstrom": [[12.271, 0.0, 0.0], [-6.135, 10.627, 0.0], [0.0, 0.0, 26.25]], "sites_fractional": [["Mo", 0.1299, 0.6498, 0.0629], ["Te", 0.7949, 0.3116, 0.9969], ["Te", 0.7984, 0.3156, 0.134], ["Mo", 0.296, 0.9797, 0.0653], ["Te", 0.9608, 0.6468, 0.9953], ["Te", 0.9642, 0.6463, 0.1332], ["Mo", 0.1282, 0.145, 0.0647], ["Te", 0.7961, 0.814, 0.9954], ["Te", 0.7945, 0.812, 0.1339], ["Mo", 0.2963, 0.48, 0.0631], ["Te", 0.9624, 0.1458, 0.9969], ["Te", 0.9624, 0.1458, 0.133], ["Mo", 0.4621, 0.8133, 0.0646], ["Te", 0.1287, 0.48, 0.9954], ["Te", 0.132, 0.4852, 0.1305], ["Mo", 0.4627, 0.3136, 0.0649], ["Te", 0.1256, 0.9755, 0.998], ["Te", 0.127, 0.9774, 0.1332], ["Mo", 0.6304, 0.647, 0.064], ["Te", 0.295, 0.3109, 0.9958], ["Te", 0.2938, 0.313, 0.132], ["Mo", 0.7955, 0.979, 0.065], ["Te", 0.4639, 0.6474, 0.9952], ["Te", 0.4622, 0.6449, 0.132], ["Mo", 0.6299, 0.1472, 0.0668], ["Te", 0.2976, 0.816, 0.9953], ["Te", 0.2955, 0.8125, 0.1332], ["Mo", 0.7969, 0.4805, 0.0647], ["Te", 0.4652, 0.1465, 0.9981], ["Te", 0.4611, 0.1477, 0.1346], ["Mo", 0.9595, 0.8104, 0.0653], ["Te", 0.6298, 0.4796, 0.9958], ["Te", 0.6301, 0.4807, 0.1329], ["Mo", 0.963, 0.3136, 0.0647], ["Te", 0.6294, 0.9814, 0.9975], ["Te", 0.6284, 0.9784, 0.1342], ["Ga", 0.2077, 0.6081, 0.4932], ["O", 0.439, 0.0068, 0.2515], ["Ga", 0.1455, 0.5276, 0.3846], ["O", 0.5965, 0.3629, 0.7731], ["O", 0.2448, 0.6585, 0.4268], ["O", 0.4011, 0.433, 0.7525], ["N", 0.9924, 0.0199, 0.7146], ["O", 0.8004, 0.5491, 0.4782], ["Ga", 0.137, 0.3973, 0.2877], ["Ga", 0.5196, 0.9323, 0.4754], ["Ga", 0.3232, 0.2527, 0.2673], ["O", 0.1247, 0.2793, 0.7629], ["O", 0.8148, 0.5757, 0.8321], ["Ga", 0.707, 0.433, 0.6412], ["O", 0.5544, 0.1261, 0.3553], ["O", 0.8855, 0.2309, 0.7033], ["Ga", 0.4785, 0.5319, 0.4233], ["O", 0.692, 0.0775, 0.624], ["O", 0.1202, 0.6296, 0.7975], ["O", 0.7268, 0.403, 0.3183], ["O", 0.7823, 0.3369, 0.4946], ["Ga", 0.7517, 0.7016, 0.8247], ["Ga", 0.0754, 0.0339, 0.296], ["O", 0.9772, 0.4784, 0.4012], ["O", 0.136, 0.7249, 0.3616], ["O", 0.6027, 0.3217, 0.4106], ["O", 0.4572, 0.0136, 0.6874], ["O", 0.7795, 0.0244, 0.5261], ["O", 0.1321, 0.3618, 0.4016], ["O", 0.2213, 0.7998, 0.5572], ["O", 0.5711, 0.2958, 0.8692], ["O", 0.2307, 0.9339, 0.7264], ["Ga", 0.5811, 0.1315, 0.6466], ["Ga", 0.8184, 0.5812, 0.3202], ["Ga", 0.1542, 0.8952, 0.5776], ["Ga", 0.2059, 0.6029, 0.6602], ["O", 0.5169, 0.2661, 0.504], ["N", 0.5931, 0.5727, 0.8482], ["O", 0.3656, 0.9072, 0.4485], ["Ga", 0.5078, 0.9961, 0.3096], ["O", 0.421, 0.5421, 0.5954], ["Ga", 0.0465, 0.8693, 0.8307], ["Ga", 0.7442, 0.7026, 0.686], ["N", 0.3704, 0.7392, 0.6403], ["O", 0.8912, 0.487, 0.6133], ["O", 0.2604, 0.4817, 0.8283], ["O", 0.7151, 0.8527, 0.336], ["Ga", 0.6165, 0.7699, 0.3904], ["O", 0.343, 0.3267, 0.846], ["O", 0.2675, 0.3486, 0.6566], ["O", 0.7958, 0.0338, 0.9004], ["O", 0.9495, 0.5512, 0.2987], ["Ga", 0.3867, 0.6705, 0.3191], ["Ga", 0.0386, 0.7948, 0.3768], ["O", 0.1701, 0.7896, 0.2491], ["O", 0.6501, 0.4424, 0.5787], ["Ga", 0.9075, 0.4842, 0.4628], ["Ga", 0.4491, 0.2819, 0.4433], ["Ga", 0.5039, 0.6973, 0.631], ["Ga", 0.3633, 0.8036, 0.5754], ["N", 0.2169, 0.0783, 0.2563], ["Ga", 0.6531, 0.9531, 0.5766], ["Ga", 0.2354, 0.295, 0.3735], ["O", 0.1226, 0.4637, 0.6124], ["O", 0.9929, 0.8667, 0.3247], ["Ga", 0.642, 0.4543, 0.8376], ["O", 0.6219, 0.798, 0.5848], ["O", 0.0712, 0.1748, 0.8729], ["O", 0.989, 0.7536, 0.5867], ["O", 0.8715, 0.0605, 0.791], ["O", 0.4326, 0.8378, 0.3441], ["O", 0.4533, 0.6396, 0.3775], ["Ga", 0.2728, 0.957, 0.2642], ["Ga", 0.4351, 0.856, 0.7004], ["Ga", 0.4748, 0.3448, 0.7286], ["Ga", 0.9623, 0.6444, 0.6416], ["Ga", 0.9829, 0.4433, 0.574], ["N", 0.239, 0.0374, 0.5297], ["Ga", 0.7658, 0.8936, 0.4846], ["O", 0.1045, 0.8993, 0.4317], ["O", 0.3603, 0.6931, 0.5258], ["O", 0.1072, 0.6787, 0.6769], ["O", 0.6542, 0.6441, 0.4072], ["N", 0.7388, 0.7526, 0.7543], ["O", 0.8779, 0.6592, 0.3862], ["Ga", 0.4345, 0.5187, 0.8196], ["O", 0.5693, 0.6433, 0.681], ["Ga", 0.9052, 0.0274, 0.8558], ["O", 0.3486, 0.1789, 0.7173], ["Ga", 0.8077, 0.1926, 0.5072], ["Ga", 0.8818, 0.915, 0.7636], ["O", 0.4455, 0.1286, 0.6129], ["Ga", 0.6803, 0.4043, 0.5173], ["Ga", 0.8284, 0.8171, 0.3006], ["Ga", 0.3972, 0.1796, 0.5557], ["O", 0.903, 0.0913, 0.3802], ["O", 0.8636, 0.8812, 0.4314], ["N", 0.3693, 0.3632, 0.4186], ["O", 0.1717, 0.9938, 0.6344], ["O", 0.8043, 0.5951, 0.6708], ["Ga", 0.7957, 0.6861, 0.4461], ["O", 0.4501, 0.3751, 0.2311], ["Ga", 0.6494, 0.1977, 0.4158], ["O", 0.7615, 0.659, 0.28], ["Ga", 0.1161, 0.3027, 0.4799], ["Ga", 0.5738, 0.2134, 0.8048], ["Ga", 0.2573, 0.9761, 0.4667], ["Ga", 0.2669, 0.0626, 0.7706], ["Ga", 0.8705, 0.8045, 0.5733], ["Ga", 0.5784, 0.7401, 0.743], ["O", 0.2496, 0.3413, 0.3044], ["O", 0.886, 0.269, 0.5717], ["N", 0.2049, 0.5675, 0.3145], ["O", 0.3158, 0.7722, 0.749], ["O", 0.0935, 0.3381, 0.2239], ["Ga", 0.8644, 0.1875, 0.635], ["O", 0.0382, 0.5327, 0.5118], ["O", 0.2774, 0.1078, 0.9119], ["O", 0.695, 0.2874, 0.6717], ["O", 0.1283, 0.8357, 0.8811], ["O", 0.6922, 0.187, 0.7811], ["O", 0.6855, 0.047, 0.2901], ["Ga", 0.5705, 0.2853, 0.34], ["O", 0.2304, 0.4669, 0.4976], ["O", 0.6141, 0.8579, 0.449], ["O", 0.4466, 0.6657, 0.7877], ["Ga", 0.1417, 0.3153, 0.6105], ["Ga", 0.0069, 0.9995, 0.6466], ["O", 0.7967, 0.2555, 0.3809], ["O", 0.648, 0.0999, 0.4674], ["O", 0.9787, 0.3241, 0.3215], ["O", 0.5166, 0.5715, 0.4895], ["Ga", 0.0134, 0.0248, 0.4119], ["Ga", 0.1596, 0.7647, 0.7443], ["O", 0.3472, 0.2901, 0.5705], ["Ga", 0.2878, 0.0929, 0.3612], ["O", 0.5862, 0.8696, 0.7074], ["Ga", 0.3013, 0.8253, 0.3855], ["Ga", 0.1866, 0.3052, 0.8293], ["Ga", 0.9476, 0.2561, 0.3932], ["O", 0.351, 0.1152, 0.4263], ["Ga", 0.3908, 0.214, 0.8663], ["N", 0.8925, 0.8685, 0.838], ["O", 0.9491, 0.2617, 0.466], ["Ga", 0.9439, 0.5813, 0.7915], ["Ga", 0.122, 0.6647, 0.2936], ["O", 0.4038, 0.1109, 0.8148], ["O", 0.1217, 0.2497, 0.5469], ["O", 0.41, 0.2405, 0.3264], ["O", 0.2913, 0.9537, 0.3406], ["O", 0.7846, 0.7629, 0.5131], ["Ga", 0.9708, 0.1539, 0.7353], ["O", 0.4788, 0.6812, 0.2643], ["O", 0.888, 0.4638, 0.7431], ["Ga", 0.7923, 0.2997, 0.7334], ["Ga", 0.1233, 0.1019, 0.5321], ["O", 0.9065, 0.9904, 0.2768], ["Ga", 0.2647, 0.6124, 0.7829], ["O", 0.0131, 0.7555, 0.7739], ["Ga", 0.3207, 0.0472, 0.6712], ["O", 0.5081, 0.9419, 0.5463], ["Ga", 0.4276, 0.4035, 0.6198], ["O", 0.2229, 0.5264, 0.718], ["Ga", 0.8099, 0.0261, 0.3228], ["O", 0.0045, 0.1685, 0.6362], ["N", 0.1417, 0.1135, 0.3619], ["Ga", 0.2528, 0.3946, 0.7213], ["O", 0.9944, 0.979, 0.5718], ["O", 0.8421, 0.8303, 0.6397], ["O", 0.1466, 0.0375, 0.814], ["O", 0.0891, 0.1356, 0.4659], ["Ga", 0.8778, 0.3966, 0.3362], ["Ga", 0.3932, 0.5562, 0.5281], ["O", 0.5396, 0.4004, 0.6652], ["H", 0.006, 0.3129, 0.2192], ["H", 0.4748, 0.4563, 0.2459], ["H", 0.438, 0.6799, 0.2327], ["H", 0.684, 0.0269, 0.2543], ["H", 0.1457, 0.7709, 0.8701], ["H", 0.2462, 0.0218, 0.9002], ["H", 0.1242, 0.1418, 0.8855], ["H", 0.7406, 0.0507, 0.8805]]}, "structure_after_r2scan": {"lattice_angstrom": [[12.271, 0.0, 0.0], [-6.135, 10.627, 0.0], [0.0, 0.0, 26.25]], "sites_fractional": [["Mo", 0.108, 0.6594, 0.0644], ["Te", 0.7735, 0.3199, 0.9973], ["Te", 0.775, 0.323, 0.1359], ["Mo", 0.2732, 0.9875, 0.0659], ["Te", 0.9384, 0.6546, 0.9963], ["Te", 0.9403, 0.6539, 0.1344], ["Mo", 0.1075, 0.1546, 0.0666], ["Te", 0.7726, 0.8212, 0.9959], ["Te", 0.7708, 0.8193, 0.1352], ["Mo", 0.2715, 0.4861, 0.0656], ["Te", 0.9407, 0.1551, 0.9987], ["Te", 0.9375, 0.1521, 0.1334], ["Mo", 0.4396, 0.8226, 0.0656], ["Te", 0.1058, 0.4886, 0.997], ["Te", 0.1079, 0.4943, 0.133], ["Mo", 0.4409, 0.323, 0.0657], ["Te", 0.1017, 0.9843, 0.999], ["Te", 0.1037, 0.9845, 0.1343], ["Mo", 0.6082, 0.6558, 0.065], ["Te", 0.2725, 0.3203, 0.997], ["Te", 0.2739, 0.3209, 0.1343], ["Mo", 0.7714, 0.9848, 0.0657], ["Te", 0.4389, 0.6542, 0.9971], ["Te", 0.4392, 0.6538, 0.1327], ["Mo", 0.6097, 0.1557, 0.0675], ["Te", 0.2755, 0.8245, 0.9959], ["Te", 0.2741, 0.8224, 0.134], ["Mo", 0.7746, 0.487, 0.0655], ["Te", 0.4439, 0.1551, 0.9991], ["Te", 0.4399, 0.1562, 0.1347], ["Mo", 0.9346, 0.8174, 0.0662], ["Te", 0.608, 0.4881, 0.9967], ["Te", 0.6091, 0.4898, 0.1335], ["Mo", 0.9396, 0.3229, 0.0664], ["Te", 0.6072, 0.9892, 0.9976], ["Te", 0.6069, 0.9866, 0.1352], ["Ga", 0.213, 0.6065, 0.4928], ["O", 0.4429, 0.0054, 0.2517], ["Ga", 0.1509, 0.527, 0.3839], ["O", 0.6007, 0.3603, 0.7735], ["O", 0.2507, 0.6566, 0.4265], ["O", 0.4066, 0.4321, 0.7512], ["N", 0.9938, 0.0192, 0.7137], ["O", 0.8042, 0.546, 0.4775], ["Ga", 0.1423, 0.3961, 0.2866], ["Ga", 0.5254, 0.9302, 0.4751], ["Ga", 0.3282, 0.252, 0.267], ["O", 0.1293, 0.2775, 0.7626], ["O", 0.8185, 0.5742, 0.8315], ["Ga", 0.713, 0.432, 0.6412], ["O", 0.559, 0.1232, 0.3553], ["O", 0.8897, 0.231, 0.7031], ["Ga", 0.4826, 0.5301, 0.4229], ["O", 0.6975, 0.0776, 0.6233], ["O", 0.1228, 0.6263, 0.7963], ["O", 0.7308, 0.4004, 0.3185], ["O", 0.787, 0.3343, 0.4929], ["Ga", 0.7565, 0.7005, 0.8246], ["Ga", 0.0788, 0.0309, 0.2957], ["O", 0.9824, 0.4745, 0.4008], ["O", 0.1414, 0.7213, 0.3615], ["O", 0.6053, 0.3183, 0.41], ["O", 0.4618, 0.0103, 0.6864], ["O", 0.7856, 0.023, 0.5256], ["O", 0.1372, 0.3602, 0.4016], ["O", 0.2295, 0.8023, 0.5581], ["O", 0.5732, 0.2947, 0.8697], ["O", 0.2368, 0.9328, 0.7267], ["Ga", 0.5849, 0.1296, 0.6461], ["Ga", 0.8231, 0.5782, 0.3196], ["Ga", 0.1596, 0.8956, 0.5777], ["Ga", 0.2115, 0.6018, 0.6597], ["O", 0.5211, 0.2634, 0.5038], ["N", 0.5971, 0.5717, 0.8465], ["O", 0.3727, 0.9059, 0.4483], ["Ga", 0.513, 0.9941, 0.3091], ["O", 0.427, 0.5414, 0.5955], ["Ga", 0.0503, 0.8701, 0.8298], ["Ga", 0.7502, 0.7024, 0.6861], ["N", 0.3766, 0.7382, 0.6404], ["O", 0.8973, 0.4861, 0.6131], ["O", 0.262, 0.4789, 0.8271], ["O", 0.7207, 0.8532, 0.3365], ["Ga", 0.6208, 0.768, 0.39], ["O", 0.3481, 0.3276, 0.8442], ["O", 0.2718, 0.346, 0.6563], ["O", 0.7914, 0.0241, 0.8988], ["O", 0.9545, 0.5486, 0.2989], ["Ga", 0.3921, 0.6679, 0.3183], ["Ga", 0.0441, 0.7915, 0.377], ["O", 0.1704, 0.7881, 0.2505], ["O", 0.6562, 0.4379, 0.5782], ["Ga", 0.9127, 0.4829, 0.462], ["Ga", 0.4524, 0.2789, 0.443], ["Ga", 0.5097, 0.6963, 0.6312], ["Ga", 0.3701, 0.8027, 0.5756], ["N", 0.2231, 0.0766, 0.2581], ["Ga", 0.6604, 0.9525, 0.5764], ["Ga", 0.2397, 0.2927, 0.3732], ["O", 0.129, 0.4631, 0.6114], ["O", 0.9963, 0.8659, 0.3265], ["Ga", 0.6458, 0.453, 0.838], ["O", 0.6285, 0.7972, 0.5852], ["O", 0.0743, 0.1735, 0.8731], ["O", 0.995, 0.7527, 0.5861], ["O", 0.8769, 0.0611, 0.791], ["O", 0.4373, 0.8352, 0.3433], ["O", 0.4572, 0.638, 0.3778], ["Ga", 0.2771, 0.9546, 0.2639], ["Ga", 0.4404, 0.8539, 0.7007], ["Ga", 0.4806, 0.3434, 0.7286], ["Ga", 0.9681, 0.6435, 0.6411], ["Ga", 0.9887, 0.4426, 0.5735], ["N", 0.243, 0.0364, 0.5294], ["Ga", 0.7711, 0.8916, 0.4843], ["O", 0.1098, 0.8884, 0.4336], ["O", 0.364, 0.6903, 0.5264], ["O", 0.1134, 0.6784, 0.6762], ["O", 0.659, 0.643, 0.4073], ["N", 0.7444, 0.7523, 0.7542], ["O", 0.8827, 0.656, 0.3862], ["Ga", 0.4372, 0.5151, 0.8192], ["O", 0.5751, 0.6418, 0.6809], ["Ga", 0.9081, 0.0266, 0.8565], ["O", 0.3556, 0.1774, 0.717], ["Ga", 0.8132, 0.1908, 0.5066], ["Ga", 0.8863, 0.916, 0.7639], ["O", 0.4496, 0.1267, 0.6124], ["Ga", 0.6852, 0.4011, 0.5165], ["Ga", 0.8322, 0.8152, 0.3007], ["Ga", 0.4008, 0.1782, 0.5555], ["O", 0.9076, 0.0916, 0.3787], ["O", 0.8692, 0.8814, 0.4311], ["N", 0.3729, 0.3611, 0.4187], ["O", 0.1752, 0.9919, 0.6349], ["O", 0.8101, 0.5947, 0.67], ["Ga", 0.8007, 0.683, 0.4455], ["O", 0.4601, 0.374, 0.2336], ["Ga", 0.6546, 0.1967, 0.4157], ["O", 0.765, 0.657, 0.2812], ["Ga", 0.1208, 0.301, 0.4792], ["Ga", 0.576, 0.2109, 0.8064], ["Ga", 0.2624, 0.9726, 0.4669], ["Ga", 0.2715, 0.0623, 0.7706], ["Ga", 0.875, 0.8019, 0.5728], ["Ga", 0.5829, 0.7369, 0.7432], ["O", 0.2536, 0.3392, 0.3046], ["O", 0.8895, 0.2683, 0.571], ["N", 0.2104, 0.5653, 0.3141], ["O", 0.3198, 0.7697, 0.7486], ["O", 0.1013, 0.3345, 0.2233], ["Ga", 0.8695, 0.1882, 0.6348], ["O", 0.043, 0.5323, 0.5112], ["O", 0.2638, 0.1148, 0.9096], ["O", 0.6993, 0.2853, 0.6714], ["O", 0.1345, 0.8439, 0.881], ["O", 0.6933, 0.1847, 0.7807], ["O", 0.6897, 0.0455, 0.2891], ["Ga", 0.5742, 0.2818, 0.3392], ["O", 0.2342, 0.4648, 0.4975], ["O", 0.6195, 0.8558, 0.449], ["O", 0.4495, 0.6624, 0.787], ["Ga", 0.147, 0.3139, 0.6099], ["Ga", 0.0101, 0.9974, 0.6462], ["O", 0.801, 0.2535, 0.3803], ["O", 0.6534, 0.0977, 0.467], ["O", 0.9843, 0.3229, 0.321], ["O", 0.5199, 0.569, 0.4892], ["Ga", 0.014, 0.0263, 0.4102], ["Ga", 0.1639, 0.7633, 0.7442], ["O", 0.3547, 0.2914, 0.5705], ["Ga", 0.2911, 0.0899, 0.3608], ["O", 0.5915, 0.8673, 0.7077], ["Ga", 0.3068, 0.8243, 0.3852], ["Ga", 0.1891, 0.3025, 0.8297], ["Ga", 0.9528, 0.2565, 0.3926], ["O", 0.3519, 0.1126, 0.4265], ["Ga", 0.3927, 0.2139, 0.8677], ["N", 0.896, 0.868, 0.8374], ["O", 0.9537, 0.2591, 0.4653], ["Ga", 0.948, 0.5807, 0.7913], ["Ga", 0.1268, 0.6615, 0.2933], ["O", 0.4053, 0.1102, 0.8161], ["O", 0.1279, 0.2481, 0.5463], ["O", 0.4135, 0.2377, 0.3269], ["O", 0.2955, 0.9506, 0.3412], ["O", 0.7904, 0.7608, 0.5123], ["Ga", 0.975, 0.1539, 0.7354], ["O", 0.4896, 0.6743, 0.2666], ["O", 0.8908, 0.462, 0.7431], ["Ga", 0.7948, 0.2978, 0.7335], ["Ga", 0.1259, 0.0989, 0.5308], ["O", 0.9113, 0.9879, 0.2766], ["Ga", 0.268, 0.61, 0.7826], ["O", 0.0171, 0.7545, 0.7733], ["Ga", 0.3251, 0.0446, 0.6713], ["O", 0.515, 0.9395, 0.546], ["Ga", 0.4331, 0.4029, 0.6204], ["O", 0.2278, 0.5246, 0.7171], ["Ga", 0.8144, 0.0252, 0.3211], ["O", 0.0086, 0.1682, 0.6353], ["N", 0.1454, 0.1112, 0.3618], ["Ga", 0.2572, 0.3925, 0.7211], ["O", 0.9984, 0.9768, 0.571], ["O", 0.8482, 0.8281, 0.6393], ["O", 0.1451, 0.0364, 0.8103], ["O", 0.0922, 0.1335, 0.4649], ["Ga", 0.8814, 0.3931, 0.3349], ["Ga", 0.3968, 0.5528, 0.5282], ["O", 0.5461, 0.3997, 0.6651], ["H", 0.0118, 0.298, 0.2183], ["H", 0.4792, 0.4566, 0.2453], ["H", 0.4564, 0.6716, 0.2329], ["H", 0.6898, 0.034, 0.2524], ["H", 0.1561, 0.7802, 0.8731], ["H", 0.236, 0.0267, 0.902], ["H", 0.1291, 0.1442, 0.8883], ["H", 0.7383, 0.0449, 0.8788]]}, "definitions": "The barrier for holes is the channel's valence edge less the insulator's, and that for electrons is the insulator's conduction edge less the channel's. By our own rule, the glass's valence edge passes over one filled level for every 20 anions, which in oxides usually puts it 0.2 to 0.7 eV under the highest, and with nitrogen can put it further. Its conduction edge passes over up to as many empty levels that are spread over fewer than ten atoms.", "run_times": ["r²SCAN and HSE06 on the channel in our DFT code, 2 runs (3 to 12 atoms): 17 to 235 s each on 16 vCPUs (AMD EPYC, Intel Xeon).", "melt, quench and vibrations of the glass with PET-MAD, 6 runs (124 atoms): 2,705 to 3,780 s each on 4 vCPUs (AMD EPYC).", "r²SCAN relaxation of the glass in our DFT code, 6 runs (124 atoms): 162 to 2,187 s each on 16 vCPUs (AMD EPYC, Intel Xeon).", "levels of the glass in our DFT code, once with HSE06 and twice with dielectric-dependent PBE0, 6 runs (124 atoms): 413 to 1,172 s each on 16 vCPUs (AMD EPYC, Intel Xeon).", "melt and quench of the film with PET-MAD, 16 runs (182 atoms): 3,112 to 6,368 s each on 4 vCPUs (AMD EPYC).", "relaxation of the sheet on the film with PET-MAD and D3, 16 runs (218 atoms): 325 to 1,156 s each on 4 vCPUs (AMD EPYC, Intel Xeon).", "r²SCAN+rVV10 relaxation of the stack in our DFT code, 16 runs (218 atoms): 138 to 274 s each on 16 vCPUs (AMD EPYC, Intel Xeon)."]}